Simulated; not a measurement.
{"formula": "Mo2Pt", "space_group": "C2/m", "property": "relaxed structure and formation energy", "method": {"name": "r²SCAN", "program": "dft", "known_error": "On alloys and other crystals with few anions or none in our tests, it missed measured formation enthalpies by 0.05 eV per atom and volumes by 1.5% on average. Its competing phases and elements may have used any of our builds. Put on one zero, their energies agreed within 0.13 meV per atom in nine of ten, but about one magnetic run in fifty ended in another state."}, "notes": ["A learned potential took the relaxation's first steps, and DFT finished it. No distortion of lower symmetry was looked for, except any that an order of spins or orbitals brings, so the crystal may be unstable against one.", "The values with spin–orbit coupling rest on a further run, with no atom moved. All the others leave it out.", "The hull is built from a list of measured and predicted phases of these elements, in the same method. Most of those were relaxed by a learned potential and then loosely by DFT, which in a few left the potential's cell as it was.", "In our tests the cohesive energies of 22 transition metals missed by 0.4 eV per atom on average, and a compound carries its elements' errors in proportion.", "The states at the Fermi level are averaged over about 0.1 eV.", "A label such as Mo1 counts that element's sites, in the structure's order.", "The formation energy is relative to bcc Mo and fcc Pt.", "Our list of phases has no other structure of this formula, so none was compared."], "structure": {"cell": {"a": 10.479, "b": 2.672, "c": 6.761, "beta": 103.3}, "sites": [["Mo", "4i", 0.1355, 0, 0.0205], ["Mo", "4i", 0.1913, 0, 0.6409], ["Pt", "4i", 0.4691, 0, 0.6923]], "relaxed_in": "r²SCAN", "before_relaxation": {"source": "a calculated one from the Alexandria database", "space_group": "C2/m", "cell": {"a": 10.512, "b": 2.696, "c": 6.802, "beta": 103.38}, "sites": [["Mo", "4i", 0.1365, 0, 0.0212], ["Mo", "4i", 0.1912, 0, 0.64], ["Pt", "4i", 0.4694, 0, 0.6938]]}}, "values": {"formation_energy_eV_per_atom": -0.138, "energy_above_hull_meV_per_atom": 94, "cohesive_energy_eV_per_atom": 5.79, "band_gap_eV": 0.0, "states_at_fermi_level_per_eV_per_atom": 0.61, "unenhanced_sommerfeld_coefficient_mJ_per_K2_per_mol_of_atoms": 1.45, "density_g_per_cm3": 13.95, "volume_Å3_per_atom": 15.35, "magnetic_order": "none", "formation_energy_with_spin_orbit_eV_per_atom": -0.135, "band_gap_with_spin_orbit_eV": 0.0, "states_at_fermi_level_with_spin_orbit_per_eV_per_atom": 0.63, "dimensions_of_bonding": 3, "is_polar": false, "nearest_neighbours_Å": {"Mo–Mo": 2.67, "Pt–Pt": 2.67}, "neighbours": {"Mo1": "8 Mo at 2.67 to 2.90 Å and 4 Pt (2 at 2.78 and 2 at 2.82 Å) [anticuboctahedron]", "Mo2": "7 Mo at 2.67 to 2.90 Å and 5 Pt (2 at 2.77, 2 at 2.82 and 1 at 2.85 Å) [anticuboctahedron]", "Pt": "3 Pt (2 at 2.67 and 1 at 2.82 Å) and 9 Mo at 2.77 to 2.85 Å [anticuboctahedron]"}, "lowest_mixture_of_other_formulas": [{"formula": "MoPt", "space_group": "Pmma", "share_of_atoms": 0.667, "formation_energy_eV_per_atom": -0.348, "structure_is_from": "the Materials Project"}, {"formula": "Mo", "share_of_atoms": 0.333}], "energy_above_that_mixture_meV_per_atom": 94}, "notes_on_the_results": {"notes": ["No lower state came from starting with parallel spins."]}, "run_times": {"relaxation_and_ground_state": ["The learned potential PET-MAD, first guess at the structure, which DFT may not use (6 atoms): 20 s on 4 vCPUs (Intel Xeon).", "r²SCAN single point, 5 runs (6 atoms): from 16 s (432 k-points, light settings) to 33 s (960 k-points) on 4 vCPUs (Intel Xeon), summing to 1.9 min.", "r²SCAN relaxation (6 atoms, 480 k-points, 7 steps): 23 s on 16 vCPUs (Intel Xeon).", "r²SCAN single point with band energies (6 atoms, 480 k-points, bands at 652 k-points): 11 s on 16 vCPUs (Intel Xeon).", "r²SCAN single point with density of states (6 atoms, 225 k-points, 1,800-point k-mesh for the density of states): 10 s on 16 vCPUs (Intel Xeon).", "r²SCAN+SOC single point with density of states (6 atoms, 225 k-points, 1,800-point k-mesh for the density of states): 15 s on 16 vCPUs (AMD EPYC).", "Together these used 25 vCPU-minutes."]}}